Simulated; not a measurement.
{"material": "amorphous Si₀.₇Be₀.₃O₁.₇ on monolayer MoS₂", "family": "amorphous insulators on monolayer channels", "design": {"channel": "MoS2", "host": "Si", "guest": "Be", "share": 0.3, "nitrogen": 0}, "what": "one periodic stack of amorphous Si₀.₇Be₀.₃O₁.₇ and monolayer MoS₂, with two interfaces", "formula": "Be15Mo12H8O89S24Si35", "method": "A stack is periodic, with one perfect trigonal prismatic sheet of 12 formula units between the two faces of a film of the insulator. The film was melted and quenched alone by the learned potential PET-MAD, with every mass set to 25 u, and four hydrogens on each face, which extra anions balance (two H₂O in an oxide). Restraints kept it within 21 Å, the anions apart, and each hydrogen on an anion near its face. That potential, with D3's dispersion, laid the sheet on the film and set the stack's height. Then r²SCAN+rVV10 relaxed its atoms for up to about eight steps at Γ, and r²SCAN at one other k-point lined up the sheet and the film's middle by the potentials at their atoms. The insulator's edges are medians over 6 cells of the glass alone, which PET-MAD quenched and r²SCAN relaxed. They are from PBE0 with 1/ε∞ of exact exchange, in one snapshot of PET-MAD's zero-point and 300 K vibrations. The sheet is cut from the 2H crystal, as r²SCAN+rVV10 relaxes that. Its edges are the free sheet's in HSE06, each moved as spin–orbit coupling moves r²SCAN's. The code is our DFT code, but for the crystal, the spin–orbit shifts and the glass's ε∞, which are VASP's.", "check_against_measurements": {"summary": "This method failed its check, against 20 barriers for holes by photoemission on MoS₂ and WS₂ of one or more layers. A change of insulator was 1.31 eV off (root mean square), where 0.5 was allowed and predicting no change gives 1.28. The values were 1.0 eV off, and the worst, one each of TiO₂ and ZnO, 2.5 eV. Three changes of channel on silica were 0.95 eV off, against 0.57. Six conduction edges by internal photoemission were from 0.4 eV too low to 1.4 eV too high. These figures are from before hydrogen was tethered to the anions in the melt. The channel's gap, which the barrier for electrons subtracts, is unchecked, as are the density, the permittivity and the bonds.", "properties": {}}, "caveats": ["The barriers rest on the dipoles of the film's faces, which the potential and the assumed amount of hydrogen set, and the standard errors leave that out. The potential feels no long-range field, and nothing keeps a film unpolarised. So a stack's barriers are for the film's middle, between faces whose own can differ by 2 eV. An insulator that is grown on a sheet may meet it quite differently, and its screening of the sheet's gap isn't included.", "A stack has a gap if r²SCAN gives it over 0.3 eV at its one k-point. The others are averaged in, and the mean is unsound if they are the majority.", "By our own rule, a cell is partly crystallised if its cations' strongest Bragg peak is over half a perfect crystal's. Glassy ones have 0.15 to 0.4 of it, and some lie between.", "The hybrid's gaps of these glasses can miss those of real films by about 2 eV either way. Silica's is 9.9 eV against a measured 8.9 (Afanas'ev and Stesmans, 2000).", "The quick quench leaves defects in some films, such as molecules of water, or silicon with under four anions."], "against_photoemission": "This very pair wasn't compared. In the check's SiO₂ on monolayer MoS₂, the insulator's conduction edge over the channel's valence edge is 1.41 eV above one group's measured value. In the check's SiO₂ on multilayer MoS₂, the insulator's conduction edge over the channel's valence edge is 0.97 eV above one group's measured value. This design may miss by another amount.", "this_stack": {"electron_barrier_ev": 1.899, "hole_barrier_ev": 5.059, "r2scan_gap_at_one_k_point_ev": 2.124}, "mean_of_all_stacks": {"electron_barrier_ev": 3.12, "hole_barrier_ev": 3.838, "percent_with_a_gap": 87.5}, "partly_crystallised": false, "strongest_bragg_peak_of_the_cations": 0.187, "closest_pair_across_without_hydrogen": {"atoms": "S–O", "angstrom": 2.98}, "hydrogens_on_no_anion": 0, "oxygens_with_two_or_more_hydrogens": 0, "silicons_with_under_four_anions": 0, "quench_ps": 14.1, "structure_from_learned_potential": {"lattice_angstrom": [[11.0, 0.0, 0.0], [-5.5, 9.526, 0.0], [0.0, 0.0, 27.372]], "sites_fractional": [["Mo", 0.1438, 0.6512, 0.0545], ["S", 0.8108, 0.318, 0.9979], ["S", 0.811, 0.3185, 0.1114], ["Mo", 0.3102, 0.9851, 0.0543], ["S", 0.9775, 0.6506, 0.9976], ["S", 0.9773, 0.6522, 0.111], ["Mo", 0.1451, 0.1522, 0.0543], ["S", 0.8115, 0.8191, 0.9969], ["S", 0.8119, 0.8184, 0.1102], ["Mo", 0.3094, 0.4842, 0.054], ["S", 0.9793, 0.1532, 0.9977], ["S", 0.9786, 0.1527, 0.1109], ["Mo", 0.4772, 0.8185, 0.0541], ["S", 0.1424, 0.4848, 0.9978], ["S", 0.1443, 0.4855, 0.1115], ["Mo", 0.4773, 0.3181, 0.0544], ["S", 0.1453, 0.9862, 0.9973], ["S", 0.1441, 0.9853, 0.1111], ["Mo", 0.6448, 0.6516, 0.0539], ["S", 0.311, 0.3181, 0.9974], ["S", 0.3109, 0.3192, 0.1111], ["Mo", 0.8118, 0.9855, 0.0542], ["S", 0.4771, 0.6517, 0.9972], ["S", 0.4768, 0.6512, 0.1102], ["Mo", 0.644, 0.1516, 0.0546], ["S", 0.31, 0.8182, 0.9977], ["S", 0.3107, 0.8186, 0.1111], ["Mo", 0.8107, 0.4844, 0.0545], ["S", 0.4774, 0.1515, 0.9977], ["S", 0.4763, 0.1513, 0.1111], ["Mo", 0.9786, 0.8189, 0.0537], ["S", 0.6444, 0.4841, 0.9976], ["S", 0.6441, 0.4858, 0.1111], ["Mo", 0.9779, 0.3189, 0.0546], ["S", 0.6446, 0.9857, 0.9975], ["S", 0.6443, 0.9844, 0.1112], ["O", 0.6671, 0.3883, 0.3908], ["O", 0.6023, 0.1186, 0.3027], ["Si", 0.697, 0.1723, 0.7879], ["O", 0.7688, 0.8424, 0.8363], ["Be", 0.7069, 0.4516, 0.502], ["O", 0.5687, 0.8798, 0.8734], ["Be", 0.9923, 0.1525, 0.8561], ["Be", 0.7485, 0.7589, 0.3223], ["O", 0.6706, 0.3919, 0.296], ["O", 0.184, 0.7098, 0.3726], ["O", 0.1969, 0.523, 0.5048], ["O", 0.0879, 0.1386, 0.6533], ["Si", 0.1613, 0.3558, 0.7326], ["O", 0.4105, 0.212, 0.5432], ["Si", 0.0492, 0.4186, 0.6344], ["O", 0.6984, 0.6442, 0.7618], ["O", 0.8403, 0.0301, 0.5975], ["Si", 0.2617, 0.5153, 0.2825], ["Si", 0.6057, 0.8158, 0.4025], ["Si", 0.9273, 0.4666, 0.8026], ["O", 0.1986, 0.0348, 0.4886], ["O", 0.8371, 0.5837, 0.5218], ["O", 0.9343, 0.0211, 0.4818], ["O", 0.7905, 0.3183, 0.8189], ["O", 0.0927, 0.3115, 0.8593], ["O", 0.8413, 0.0032, 0.2025], ["O", 0.6529, 0.8335, 0.3454], ["Si", 0.2006, 0.5025, 0.8388], ["Si", 0.2108, 0.9839, 0.703], ["Si", 0.8222, 0.0696, 0.466], ["Si", 0.0384, 0.2975, 0.4077], ["O", 0.6045, 0.2259, 0.2192], ["O", 0.5514, 0.7584, 0.7839], ["O", 0.1437, 0.3018, 0.4506], ["Si", 0.3359, 0.7297, 0.3603], ["O", 0.4645, 0.0401, 0.5015], ["Si", 0.0304, 0.5761, 0.3872], ["O", 0.3416, 0.604, 0.3334], ["O", 0.5305, 0.1118, 0.7935], ["O", 0.337, 0.6806, 0.7232], ["Si", 0.4538, 0.798, 0.6019], ["Si", 0.712, 0.7909, 0.7786], ["O", 0.3858, 0.0528, 0.3645], ["O", 0.2845, 0.3265, 0.714], ["O", 0.9812, 0.8501, 0.5345], ["O", 0.8235, 0.8429, 0.2776], ["O", 0.7458, 0.632, 0.3421], ["Si", 0.2576, 0.4288, 0.4825], ["O", 0.739, 0.4403, 0.7176], ["Si", 0.5542, 0.5886, 0.4647], ["O", 0.2692, 0.513, 0.8939], ["Si", 0.741, 0.8589, 0.2322], ["Si", 0.0053, 0.1374, 0.6031], ["O", 0.3065, 0.3756, 0.529], ["Si", 0.3698, 0.123, 0.4921], ["Be", 0.7312, 0.0307, 0.5656], ["O", 0.114, 0.8964, 0.6564], ["O", 0.6911, 0.953, 0.4359], ["O", 0.0258, 0.2932, 0.5983], ["O", 0.1355, 0.5529, 0.5976], ["O", 0.3449, 0.7639, 0.5535], ["Si", 0.0525, 0.0077, 0.5144], ["Si", 0.806, 0.5927, 0.7447], ["Be", 0.9665, 0.446, 0.2924], ["O", 0.3325, 0.3204, 0.619], ["O", 0.5513, 0.4759, 0.5734], ["O", 0.3228, 0.1325, 0.6795], ["O", 0.3453, 0.0125, 0.266], ["O", 0.2278, 0.4539, 0.7816], ["O", 0.8388, 0.9197, 0.7477], ["O", 0.5945, 0.855, 0.2534], ["O", 0.5047, 0.6853, 0.6069], ["O", 0.9077, 0.7031, 0.7043], ["Be", 0.3779, 0.6518, 0.7708], ["O", 0.7334, 0.2019, 0.7294], ["Si", 0.8839, 0.7068, 0.5631], ["O", 0.3922, 0.5182, 0.4487], ["O", 0.0146, 0.0511, 0.8215], ["Si", 0.1815, 0.6227, 0.5437], ["O", 0.3648, 0.5906, 0.2373], ["Be", 0.4513, 0.9209, 0.5334], ["O", 0.0996, 0.6892, 0.5197], ["O", 0.5999, 0.4731, 0.4723], ["O", 0.1328, 0.4201, 0.6832], ["O", 0.3852, 0.8299, 0.647], ["O", 0.4281, 0.8663, 0.3225], ["Be", 0.9346, 0.9095, 0.8528], ["Be", 0.5094, 0.7, 0.2251], ["O", 0.7452, 0.1016, 0.5132], ["O", 0.8636, 0.0655, 0.8896], ["O", 0.002, 0.8555, 0.8844], ["O", 0.7566, 0.7228, 0.5859], ["O", 0.6763, 0.3063, 0.4863], ["O", 0.0602, 0.5192, 0.8375], ["O", 0.9632, 0.4348, 0.7475], ["Be", 0.6403, 0.1613, 0.4986], ["O", 0.3289, 0.6701, 0.8237], ["O", 0.5728, 0.6759, 0.5158], ["O", 0.2391, 0.3598, 0.2902], ["O", 0.0928, 0.1153, 0.5594], ["O", 0.7408, 0.0607, 0.8083], ["O", 0.643, 0.7026, 0.4243], ["Si", 0.1722, 0.223, 0.3252], ["Si", 0.4342, 0.0233, 0.3142], ["Be", 0.5921, 0.3378, 0.4388], ["O", 0.1177, 0.5174, 0.2814], ["O", 0.0976, 0.0906, 0.2886], ["Si", 0.2568, 0.2306, 0.6661], ["O", 0.8857, 0.2074, 0.4331], ["O", 0.567, 0.9439, 0.5743], ["Be", 0.3606, 0.1645, 0.3859], ["Si", 0.5946, 0.6396, 0.5712], ["O", 0.8931, 0.384, 0.6542], ["Si", 0.688, 0.2661, 0.272], ["Be", 0.4816, 0.7769, 0.834], ["O", 0.2854, 0.8994, 0.7236], ["O", 0.1192, 0.6694, 0.6777], ["Si", 0.729, 0.9685, 0.8571], ["Be", 0.5707, 0.8697, 0.306], ["O", 0.9161, 0.5188, 0.3408], ["O", 0.2849, 0.2285, 0.3629], ["Si", 0.9984, 0.0458, 0.7616], ["O", 0.6452, 0.7212, 0.199], ["Si", 0.7408, 0.4857, 0.3449], ["O", 0.1143, 0.0075, 0.7424], ["O", 0.0274, 0.2019, 0.7473], ["O", 0.4423, 0.7758, 0.4073], ["O", 0.8842, 0.5871, 0.7946], ["Be", 0.9743, 0.6313, 0.4859], ["Si", 0.8305, 0.3613, 0.7092], ["O", 0.0667, 0.4531, 0.3985], ["Si", 0.2829, 0.7668, 0.6953], ["O", 0.4273, 0.2094, 0.442], ["O", 0.8503, 0.3165, 0.2697], ["O", 0.9619, 0.6095, 0.4324], ["O", 0.0462, 0.2236, 0.359], ["Si", 0.3962, 0.3393, 0.5656], ["Si", 0.0172, 0.729, 0.6611], ["O", 0.9488, 0.6672, 0.609], ["H", 0.6221, 0.3053, 0.1995], ["H", 0.4017, 0.0706, 0.2392], ["H", 0.0126, 0.0035, 0.2956], ["H", 0.9176, 0.0757, 0.2211], ["H", 0.3294, 0.6069, 0.9057], ["H", 0.4849, 0.073, 0.8241], ["H", 0.948, 0.7684, 0.9013], ["H", 0.1, 0.3329, 0.894]]}, "structure_after_r2scan": {"lattice_angstrom": [[11.0, 0.0, 0.0], [-5.5, 9.526, 0.0], [0.0, 0.0, 27.372]], "sites_fractional": [["Mo", 0.1378, 0.6771, 0.0482], ["S", 0.8045, 0.3432, 0.9914], ["S", 0.8036, 0.3439, 0.1057], ["Mo", 0.304, 0.01, 0.0481], ["S", 0.9709, 0.6762, 0.991], ["S", 0.9708, 0.6774, 0.105], ["Mo", 0.1381, 0.1771, 0.0487], ["S", 0.8039, 0.8432, 0.9906], ["S", 0.8037, 0.8422, 0.104], ["Mo", 0.3036, 0.5098, 0.0482], ["S", 0.9727, 0.1794, 0.9919], ["S", 0.9706, 0.1765, 0.1056], ["Mo", 0.4711, 0.8439, 0.0477], ["S", 0.1364, 0.5097, 0.9915], ["S", 0.1382, 0.5111, 0.1057], ["Mo", 0.471, 0.3435, 0.0482], ["S", 0.1382, 0.0116, 0.9911], ["S", 0.1369, 0.0092, 0.1053], ["Mo", 0.6373, 0.6762, 0.0476], ["S", 0.3041, 0.3428, 0.9915], ["S", 0.3048, 0.3441, 0.1056], ["Mo", 0.8047, 0.0103, 0.0479], ["S", 0.4697, 0.676, 0.9908], ["S", 0.471, 0.6771, 0.1047], ["Mo", 0.6378, 0.1767, 0.0484], ["S", 0.304, 0.8436, 0.9909], ["S", 0.3049, 0.8438, 0.1051], ["Mo", 0.8039, 0.5101, 0.0481], ["S", 0.4712, 0.1767, 0.9912], ["S", 0.4705, 0.1765, 0.1052], ["Mo", 0.971, 0.8437, 0.0476], ["S", 0.6374, 0.5093, 0.9908], ["S", 0.6376, 0.5107, 0.1052], ["Mo", 0.971, 0.3442, 0.0489], ["S", 0.6386, 0.0114, 0.9911], ["S", 0.638, 0.0095, 0.1053], ["O", 0.6714, 0.3778, 0.3931], ["O", 0.6092, 0.1171, 0.3024], ["Si", 0.7104, 0.1764, 0.7975], ["O", 0.7744, 0.8347, 0.8371], ["Be", 0.7026, 0.4463, 0.5027], ["O", 0.5794, 0.8696, 0.8791], ["Be", 0.9965, 0.1488, 0.8571], ["Be", 0.7508, 0.7468, 0.324], ["O", 0.6734, 0.3887, 0.2982], ["O", 0.1899, 0.7084, 0.3722], ["O", 0.186, 0.5092, 0.5067], ["O", 0.086, 0.1296, 0.6528], ["Si", 0.1581, 0.3461, 0.7339], ["O", 0.4043, 0.2028, 0.5442], ["Si", 0.0439, 0.4095, 0.6372], ["O", 0.6957, 0.6395, 0.7625], ["O", 0.8375, 0.0198, 0.5968], ["Si", 0.2676, 0.5086, 0.2852], ["Si", 0.6107, 0.8154, 0.4019], ["Si", 0.9371, 0.4748, 0.8062], ["O", 0.1944, 0.0254, 0.4894], ["O", 0.8344, 0.5795, 0.5219], ["O", 0.9312, 0.0132, 0.4823], ["O", 0.8035, 0.3274, 0.8252], ["O", 0.0567, 0.3061, 0.8595], ["O", 0.8564, 0.9798, 0.2016], ["O", 0.6557, 0.8241, 0.345], ["Si", 0.2021, 0.495, 0.8386], ["Si", 0.2115, 0.9775, 0.703], ["Si", 0.8241, 0.068, 0.4662], ["Si", 0.0434, 0.2962, 0.4091], ["O", 0.604, 0.2259, 0.2201], ["O", 0.5648, 0.7748, 0.7848], ["O", 0.1512, 0.2968, 0.4505], ["Si", 0.3421, 0.7281, 0.3601], ["O", 0.4594, 0.0306, 0.5032], ["Si", 0.0375, 0.5742, 0.388], ["O", 0.3482, 0.5993, 0.336], ["O", 0.5439, 0.1117, 0.8052], ["O", 0.3361, 0.6744, 0.7256], ["Si", 0.4502, 0.7855, 0.6023], ["Si", 0.7194, 0.7899, 0.7802], ["O", 0.3992, 0.0449, 0.3678], ["O", 0.2814, 0.3173, 0.7146], ["O", 0.9796, 0.846, 0.5376], ["O", 0.8265, 0.8231, 0.2786], ["O", 0.7494, 0.6245, 0.3479], ["Si", 0.2577, 0.4255, 0.4836], ["O", 0.7359, 0.431, 0.7222], ["Si", 0.5551, 0.5876, 0.4659], ["O", 0.2727, 0.4821, 0.8898], ["Si", 0.7483, 0.8395, 0.2316], ["Si", 0.0017, 0.1298, 0.6034], ["O", 0.3101, 0.3756, 0.53], ["Si", 0.3654, 0.1143, 0.493], ["Be", 0.7269, 0.0194, 0.5652], ["O", 0.1125, 0.887, 0.6572], ["O", 0.6999, 0.9586, 0.4321], ["O", 0.0174, 0.2839, 0.6006], ["O", 0.1297, 0.543, 0.5998], ["O", 0.3409, 0.7508, 0.554], ["Si", 0.0497, 0.0016, 0.5152], ["Si", 0.8039, 0.5867, 0.7469], ["Be", 0.9709, 0.4427, 0.2932], ["O", 0.3309, 0.3164, 0.6196], ["O", 0.5523, 0.4667, 0.574], ["O", 0.3215, 0.1253, 0.6785], ["O", 0.3446, 0.013, 0.2712], ["O", 0.2126, 0.431, 0.7846], ["O", 0.8441, 0.9161, 0.7488], ["O", 0.6048, 0.8455, 0.2519], ["O", 0.5021, 0.6737, 0.6083], ["O", 0.9028, 0.6924, 0.7048], ["Be", 0.4025, 0.6794, 0.7721], ["O", 0.7391, 0.1975, 0.7382], ["Si", 0.8836, 0.6997, 0.5647], ["O", 0.3929, 0.5239, 0.4509], ["O", 0.0256, 0.0558, 0.8218], ["Si", 0.175, 0.6115, 0.5457], ["O", 0.3703, 0.5829, 0.2402], ["Be", 0.4464, 0.9092, 0.5339], ["O", 0.0952, 0.6815, 0.5225], ["O", 0.5962, 0.4678, 0.472], ["O", 0.1331, 0.415, 0.6847], ["O", 0.3805, 0.8166, 0.6472], ["O", 0.4353, 0.8609, 0.3208], ["Be", 0.9439, 0.9233, 0.8615], ["Be", 0.515, 0.6867, 0.2247], ["O", 0.7398, 0.0912, 0.5133], ["O", 0.8836, 0.0334, 0.8925], ["O", 0.0185, 0.8561, 0.8807], ["O", 0.7561, 0.7129, 0.5892], ["O", 0.6697, 0.2984, 0.4891], ["O", 0.0766, 0.5366, 0.8383], ["O", 0.9665, 0.436, 0.751], ["Be", 0.6355, 0.1526, 0.4996], ["O", 0.3425, 0.6611, 0.8249], ["O", 0.5774, 0.6717, 0.5181], ["O", 0.2459, 0.3536, 0.2948], ["O", 0.0916, 0.1137, 0.559], ["O", 0.7603, 0.07, 0.8191], ["O", 0.6471, 0.7051, 0.4269], ["Si", 0.1635, 0.2097, 0.3256], ["Si", 0.4436, 0.0201, 0.3157], ["Be", 0.5885, 0.329, 0.4395], ["O", 0.1237, 0.511, 0.2853], ["O", 0.079, 0.0892, 0.285], ["Si", 0.2543, 0.2233, 0.6662], ["O", 0.894, 0.2134, 0.4375], ["O", 0.563, 0.9316, 0.5744], ["Be", 0.3549, 0.1454, 0.3868], ["Si", 0.5954, 0.6307, 0.5731], ["O", 0.8888, 0.3727, 0.6591], ["Si", 0.6915, 0.2658, 0.2716], ["Be", 0.4897, 0.7731, 0.8394], ["O", 0.2883, 0.8948, 0.7234], ["O", 0.1168, 0.661, 0.68], ["Si", 0.7384, 0.9562, 0.8621], ["Be", 0.5762, 0.8591, 0.3039], ["O", 0.92, 0.5119, 0.3428], ["O", 0.2636, 0.1903, 0.3629], ["Si", 0.0032, 0.0419, 0.7629], ["O", 0.6485, 0.7, 0.2002], ["Si", 0.745, 0.4782, 0.3476], ["O", 0.1174, 0.0021, 0.7427], ["O", 0.0223, 0.1908, 0.7446], ["O", 0.4481, 0.778, 0.4074], ["O", 0.8871, 0.5894, 0.7964], ["Be", 0.9739, 0.6267, 0.4868], ["Si", 0.8303, 0.3543, 0.7149], ["O", 0.0774, 0.4542, 0.4008], ["Si", 0.2809, 0.7586, 0.6963], ["O", 0.4229, 0.2007, 0.4428], ["O", 0.8542, 0.3185, 0.2687], ["O", 0.9698, 0.609, 0.4334], ["O", 0.0432, 0.2183, 0.3604], ["Si", 0.3949, 0.333, 0.5664], ["Si", 0.0146, 0.7198, 0.6625], ["O", 0.948, 0.6572, 0.6101], ["H", 0.6164, 0.3032, 0.2002], ["H", 0.3929, 0.0621, 0.2418], ["H", 0.0106, 0.9921, 0.2919], ["H", 0.9368, 0.0471, 0.2204], ["H", 0.3498, 0.5662, 0.9033], ["H", 0.506, 0.1063, 0.8372], ["H", 0.981, 0.7804, 0.9036], ["H", 0.0371, 0.3269, 0.892]]}, "definitions": "The barrier for holes is the channel's valence edge less the insulator's, and that for electrons is the insulator's conduction edge less the channel's. By our own rule, the glass's valence edge passes over one filled level for every 20 anions, which in oxides usually puts it 0.2 to 0.7 eV under the highest, and with nitrogen can put it further. Its conduction edge passes over up to as many empty levels that are spread over fewer than ten atoms.", "run_times": ["r²SCAN and HSE06 on the channel in our DFT code, 2 runs (3 to 12 atoms): 8 to 30 s each on 16 vCPUs (AMD EPYC, Intel Xeon).", "melt, quench and vibrations of the glass with PET-MAD, 6 runs (124 atoms): 3,229 to 3,577 s each on 4 vCPUs (AMD EPYC).", "r²SCAN relaxation of the glass in our DFT code, 6 runs (124 atoms): 152 to 653 s each on 16 vCPUs (AMD EPYC).", "levels of the glass in our DFT code, once with HSE06 and twice with dielectric-dependent PBE0, 6 runs (124 atoms): 196 to 462 s each on 16 vCPUs (AMD EPYC, Intel Xeon).", "melt and quench of the film with PET-MAD, 16 runs (147 atoms): 2,085 to 3,299 s each on 4 vCPUs (AMD EPYC).", "relaxation of the sheet on the film with PET-MAD and D3, 16 runs (183 atoms): 360 to 866 s each on 4 vCPUs (AMD EPYC).", "r²SCAN+rVV10 relaxation of the stack in our DFT code, 16 runs (183 atoms): 58 to 315 s each on 16 vCPUs (AMD EPYC, Intel Xeon)."]}